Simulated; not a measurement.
{"formula": "Rh2Pt3Cu", "space_group": "P4/mmm", "property": "magnetic moments under pressure", "method": {"name": "r²SCAN, from cells of slightly less and more volume with the shape and atoms relaxed, at 0 K", "program": "dft", "known_error": "In our tests of r²SCAN on three strongly magnetic metals, the net moment's fall with pressure was within 12% of the measured one in two of them, but three times too small in YFe₂, and in 29 crystals whose d ln m/d ln V was 1 or more, another meta-GGA found no magnetic order in half, and typically differed by a factor of two in the rest."}, "notes": ["The values leave out spin–orbit coupling.", "The remaining notes are on the crystal's structure and ground state.", "The magnetic orders were compared without spin–orbit coupling, which is strong on Rh, and can change which is lowest.", "r²SCAN can give a metal moments that are too large, or that the real one lacks, and can choose the wrong order."], "structure": {"cell": {"a": 2.737, "c": 11.382}, "sites": [["Rh", "2g", 0, 0, 0.17], ["Pt", "1c", 0.5, 0.5, 0], ["Pt", "2h", 0.5, 0.5, 0.3405], ["Cu", "1b", 0, 0, 0.5]], "relaxed_in": "r²SCAN", "starting_structure": "a calculated one from the Alexandria database"}, "values": {"log_moment_slope_with_log_volume": 5.07, "hydrostatic_bulk_modulus_GPa": 242}, "ground_state": {"method": "r²SCAN", "program": "dft", "energy_above_hull_meV_per_atom": 28, "magnetic_order": "antiferromagnetic"}, "notes_on_the_results": {"notes": ["With 2% less and more volume (steps of 0.02 in ln V), and the shape and atoms relaxed, in the same magnetic order, the pressure changes by +5.10 and −4.57 GPa, which is a bulk modulus of 242 GPa. Each 1% of volume changes a by 0.29% and c by 0.43%.", "The integral of the spin density's size, which is 0.31 μB per atom, changes by −10.47% when squeezed and by +9.83% when stretched, so d ln m/d ln V is 5.07."]}, "run_times": {"this_property": ["r²SCAN relaxation in a fixed cell, 7 runs (6 atoms, 972 k-points, spin-polarised): from 11 s (1 step) to 35 s (3 steps) on 16 vCPUs, summing to 2.5 min."]}}